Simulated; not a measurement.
{"material": "amorphous Y₀.₇La₀.₃O₁.₅ on GaN", "family": "amorphous insulators on GaN and silicon carbide", "design": {"channel": "GaN", "host": "Y", "guest": "La", "share": 0.3, "nitrogen": 0}, "what": "one cell of amorphous Y₀.₇La₀.₃O₁.₅", "formula": "La12Y28O60", "method": "Quenched from the melt with the learned potential PET-MAD, which also gave the vibrations, and relaxed with its cell in r²SCAN (our DFT code). The gap with vibrations is from one snapshot, so its difference from the gap at rest is noisy. A gap is at Γ. It passes over one filled level for every 20 anions, and up to as many empty ones that are spread over fewer than ten atoms. The optical permittivity is from r²SCAN in VASP.", "check_against_measurements": {"summary": "Barriers for holes were compared with 18 photoemission values from three groups, mostly of simple oxides on GaN. A change of insulator within one group's values was 0.63 eV off, against 1.03 eV for predicting no change, but among the metal oxides alone it was hardly better than predicting no change. Barriers for electrons failed the same check (1.6 eV off, no better than no change), and oxynitrides, the interface's own dipole and the other properties are unchecked.", "properties": {"barrier for holes": {"bar": "missed, with an error in a change of 0.63 eV, where 0.5 was allowed and predicting no change gives 1.03", "least_change_taken_as_resolved": "0.65 eV"}}, "failed": {"barrier for electrons": "an error in a change of 1.63 eV, against a bar of 0.50 and 1.60 for predicting no change"}}, "known_limit": "Against 12 measured cases on GaN and SiC, ten of this method's conduction edges were within about 0.8 eV, as often high as low. MgO's was about 3 eV too low, and that of an oxide of Al and Ti 1.5 eV too high. So a change in the barrier for electrons between insulators was no better than predicting none.", "caveats": ["By our own rule, a cell is partly crystallised if its cations' strongest Bragg peak is over half a perfect crystal's. Glassy ones have 0.15 to 0.4 of it, and some lie between.", "The hybrid's gaps of these glasses can miss those of real films by about 2 eV either way. Silica's is 9.9 eV against a measured 8.9 (Afanas'ev and Stesmans, 2000), and MgO's barriers on GaN are 2.3 eV for holes and 0.1 for electrons, against a measured 1.2 and 2.8 (Supardan and colleagues, 2019)."], "quench_ps": 14.1, "partly_crystallised": true, "density_g_cm3": 5.198, "optical_permittivity_zz": 3.779, "gap_ev": {"r2scan": 3.761, "hse06": 4.737, "dielectric_dependent_pbe0": 5.595, "dielectric_dependent_pbe0_with_vibrations": 5.461}, "cations": {"La": {"anions_around": 6.167, "median_bond_angstrom": 2.434}, "Y": {"anions_around": 5.893, "median_bond_angstrom": 2.274}}, "largest_force_left_ev_angstrom": 0.037, "structure_from_learned_potential": {"lattice_angstrom": [[11.761, 0.0, 0.0], [0.0, 11.761, 0.0], [0.0, 0.0, 11.761]], "sites_fractional": [["O", 0.4155, 0.6568, 0.4867], ["La", 0.6732, 0.0031, 0.1401], ["Y", 0.52, 0.0367, 0.4246], ["O", 0.0332, 0.882, 0.7175], ["La", 0.7533, 0.8379, 0.4112], ["O", 0.4367, 0.5692, 0.2393], ["Y", 0.3247, 0.3637, 0.82], ["La", 0.2685, 0.2112, 0.4504], ["O", 0.5419, 0.1184, 0.0216], ["Y", 0.5443, 0.6304, 0.6257], ["Y", 0.5233, 0.3365, 0.5953], ["O", 0.4329, 0.4312, 0.9526], ["O", 0.5855, 0.8818, 0.2972], ["O", 0.5907, 0.1358, 0.2749], ["O", 0.3191, 0.0251, 0.1037], ["Y", 0.3003, 0.5312, 0.3855], ["O", 0.2331, 0.5294, 0.8785], ["O", 0.7983, 0.8334, 0.8033], ["Y", 0.7391, 0.2501, 0.2891], ["O", 0.9471, 0.3638, 0.8492], ["O", 0.6855, 0.0036, 0.5149], ["Y", 0.7118, 0.7078, 0.9194], ["O", 0.9444, 0.0943, 0.6409], ["O", 0.1097, 0.0679, 0.3693], ["O", 0.1638, 0.3712, 0.4073], ["O", 0.7168, 0.3159, 0.9172], ["O", 0.7378, 0.0624, 0.7587], ["O", 0.2643, 0.2792, 0.132], ["O", 0.204, 0.5171, 0.2212], ["Y", 0.8413, 0.5456, 0.208], ["Y", 0.2238, 0.5668, 0.6861], ["Y", 0.3371, 0.4502, 0.1136], ["O", 0.9167, 0.4386, 0.3549], ["O", 0.6917, 0.595, 0.3359], ["O", 0.6066, 0.8438, 0.0332], ["O", 0.4156, 0.4964, 0.7043], ["Y", 0.4268, 0.1721, 0.1672], ["O", 0.3594, 0.0814, 0.3276], ["Y", 0.0386, 0.7119, 0.4293], ["Y", 0.3228, 0.7965, 0.5504], ["O", 0.4372, 0.9344, 0.5722], ["O", 0.9243, 0.6008, 0.5364], ["O", 0.6631, 0.3424, 0.4375], ["Y", 0.7852, 0.4079, 0.7563], ["La", 0.6321, 0.9039, 0.6916], ["O", 0.7086, 0.4101, 0.1864], ["Y", 0.6064, 0.1711, 0.8364], ["Y", 0.4238, 0.6212, 0.884], ["La", 0.1645, 0.1177, 0.0104], ["O", 0.072, 0.9508, 0.1496], ["Y", 0.0365, 0.4413, 0.521], ["Y", 0.9563, 0.0745, 0.2485], ["O", 0.5606, 0.7165, 0.7915], ["Y", 0.7764, 0.4959, 0.4809], ["O", 0.6731, 0.2661, 0.6816], ["O", 0.8382, 0.9244, 0.2314], ["Y", 0.3609, 0.0764, 0.7018], ["Y", 0.062, 0.983, 0.545], ["O", 0.804, 0.1561, 0.1386], ["O", 0.0277, 0.2054, 0.1303], ["O", 0.3445, 0.7549, 0.9787], ["O", 0.445, 0.1703, 0.5385], ["Y", 0.8914, 0.2655, 0.0065], ["La", 0.1711, 0.8049, 0.8545], ["O", 0.1765, 0.8449, 0.4458], ["O", 0.6583, 0.4905, 0.6259], ["La", 0.5735, 0.7097, 0.1807], ["O", 0.5077, 0.012, 0.7979], ["Y", 0.9058, 0.7225, 0.6868], ["La", 0.0186, 0.5448, 0.9177], ["Y", 0.9023, 0.9929, 0.797], ["La", 0.0575, 0.2379, 0.7364], ["La", 0.4305, 0.9332, 0.9627], ["Y", 0.6038, 0.4096, 0.0302], ["O", 0.6921, 0.7429, 0.5731], ["O", 0.9321, 0.8439, 0.5038], ["O", 0.9455, 0.4402, 0.0866], ["O", 0.9689, 0.6861, 0.2644], ["La", 0.0788, 0.3695, 0.2281], ["O", 0.1972, 0.1066, 0.6071], ["O", 0.582, 0.5939, 0.0061], ["Y", 0.9462, 0.803, 0.1281], ["O", 0.9792, 0.1232, 0.904], ["O", 0.4882, 0.3504, 0.1693], ["O", 0.8575, 0.1558, 0.3904], ["O", 0.2657, 0.9832, 0.8511], ["La", 0.2287, 0.9454, 0.2664], ["O", 0.8898, 0.3528, 0.6032], ["O", 0.2083, 0.2302, 0.8598], ["O", 0.3102, 0.7296, 0.7209], ["O", 0.025, 0.7381, 0.974], ["Y", 0.7887, 0.1647, 0.5703], ["O", 0.7883, 0.6916, 0.0974], ["O", 0.4472, 0.2417, 0.7561], ["Y", 0.5548, 0.4455, 0.315], ["O", 0.1658, 0.3884, 0.6606], ["O", 0.1674, 0.5956, 0.5042], ["O", 0.8282, 0.5879, 0.8193], ["O", 0.4164, 0.3946, 0.4349], ["O", 0.0644, 0.643, 0.7451]]}, "structure_after_r2scan": {"lattice_angstrom": [[11.746, -0.137, 0.092], [-0.137, 11.855, 0.067], [0.092, 0.067, 11.741]], "sites_fractional": [["O", 0.4132, 0.6478, 0.4911], ["La", 0.671, 0.003, 0.1435], ["Y", 0.5197, 0.0365, 0.4291], ["O", 0.0299, 0.8841, 0.7173], ["La", 0.7531, 0.8423, 0.415], ["O", 0.4416, 0.5655, 0.2429], ["Y", 0.324, 0.371, 0.8221], ["La", 0.271, 0.2093, 0.4542], ["O", 0.5426, 0.1159, 0.0223], ["Y", 0.5469, 0.6297, 0.6246], ["Y", 0.5281, 0.3307, 0.595], ["O", 0.4319, 0.4357, 0.9537], ["O", 0.5881, 0.8808, 0.2957], ["O", 0.5912, 0.136, 0.2742], ["O", 0.3197, 0.0261, 0.1048], ["Y", 0.3024, 0.5244, 0.3883], ["O", 0.2258, 0.5279, 0.8781], ["O", 0.7969, 0.834, 0.8015], ["Y", 0.7394, 0.251, 0.2854], ["O", 0.9482, 0.3651, 0.8466], ["O", 0.689, 0.0071, 0.5145], ["Y", 0.7111, 0.7094, 0.9187], ["O", 0.9437, 0.0933, 0.6385], ["O", 0.1054, 0.068, 0.3699], ["O", 0.1655, 0.3669, 0.407], ["O", 0.7158, 0.3177, 0.9169], ["O", 0.7355, 0.0613, 0.7629], ["O", 0.2661, 0.2779, 0.1236], ["O", 0.208, 0.5143, 0.2235], ["Y", 0.8451, 0.5455, 0.2078], ["Y", 0.2219, 0.5699, 0.6853], ["Y", 0.3411, 0.4493, 0.1169], ["O", 0.9197, 0.4403, 0.3527], ["O", 0.6952, 0.5898, 0.3384], ["O", 0.6078, 0.8444, 0.0322], ["O", 0.4113, 0.5076, 0.7122], ["Y", 0.4283, 0.1714, 0.166], ["O", 0.3603, 0.0832, 0.3301], ["Y", 0.0393, 0.7099, 0.4287], ["Y", 0.3266, 0.793, 0.5446], ["O", 0.4601, 0.9102, 0.5574], ["O", 0.9247, 0.5975, 0.5374], ["O", 0.6646, 0.3385, 0.4372], ["Y", 0.7862, 0.4075, 0.7553], ["La", 0.6246, 0.9059, 0.6921], ["O", 0.7084, 0.4124, 0.1839], ["Y", 0.6063, 0.1705, 0.8372], ["Y", 0.4218, 0.6234, 0.8838], ["La", 0.1659, 0.116, 0.0089], ["O", 0.0703, 0.9555, 0.1465], ["Y", 0.0384, 0.4413, 0.5182], ["Y", 0.9542, 0.0761, 0.247], ["O", 0.5601, 0.7181, 0.7904], ["Y", 0.7789, 0.4926, 0.4803], ["O", 0.6767, 0.264, 0.6809], ["O", 0.8374, 0.9249, 0.2312], ["Y", 0.3415, 0.0987, 0.7283], ["Y", 0.0619, 0.9801, 0.5464], ["O", 0.8044, 0.1561, 0.1379], ["O", 0.0282, 0.2061, 0.1268], ["O", 0.3392, 0.7559, 0.9721], ["O", 0.4423, 0.1642, 0.5479], ["Y", 0.8927, 0.2657, 0.0049], ["La", 0.1681, 0.8051, 0.852], ["O", 0.1778, 0.8455, 0.4462], ["O", 0.6562, 0.4876, 0.6247], ["La", 0.5827, 0.7078, 0.1832], ["O", 0.4961, 0.0182, 0.7955], ["Y", 0.9017, 0.7248, 0.6838], ["La", 0.0149, 0.5475, 0.9157], ["Y", 0.9, 0.9932, 0.7968], ["La", 0.0557, 0.2386, 0.7332], ["La", 0.4292, 0.9308, 0.9654], ["Y", 0.6044, 0.4134, 0.0282], ["O", 0.6987, 0.7435, 0.5782], ["O", 0.9341, 0.8391, 0.5041], ["O", 0.9468, 0.4388, 0.087], ["O", 0.9684, 0.69, 0.2645], ["La", 0.08, 0.3671, 0.2269], ["O", 0.1946, 0.104, 0.6096], ["O", 0.5795, 0.5962, 0.007], ["Y", 0.9449, 0.8058, 0.1286], ["O", 0.9787, 0.1261, 0.9014], ["O", 0.4893, 0.3496, 0.1698], ["O", 0.8585, 0.1615, 0.3861], ["O", 0.2586, 0.9839, 0.8646], ["La", 0.2234, 0.9508, 0.2692], ["O", 0.8912, 0.3502, 0.602], ["O", 0.2226, 0.2153, 0.839], ["O", 0.3049, 0.7348, 0.7173], ["O", 0.0204, 0.739, 0.9751], ["Y", 0.7915, 0.1666, 0.5676], ["O", 0.7866, 0.6903, 0.0993], ["O", 0.4521, 0.2544, 0.7621], ["Y", 0.5574, 0.4429, 0.3158], ["O", 0.1658, 0.3905, 0.6582], ["O", 0.1669, 0.5941, 0.5009], ["O", 0.8233, 0.5868, 0.82], ["O", 0.4183, 0.3898, 0.4389], ["O", 0.0617, 0.6449, 0.7422]]}, "run_times": ["r²SCAN and HSE06 on the channel's crystal in our DFT code (4 atoms): 11 s on 16 vCPUs (Intel Xeon).", "melt, quench and vibrations of the glass with PET-MAD, 6 runs (100 atoms): 832 to 2,597 s each on 4 vCPUs (AMD EPYC, Intel Xeon).", "r²SCAN relaxation of the glass in our DFT code, 6 runs (100 atoms): 227 to 1,230 s each on 16 vCPUs (AMD EPYC, Intel Xeon).", "levels of the glass in our DFT code, once with HSE06 and twice with dielectric-dependent PBE0, 6 runs (100 atoms): 257 to 432 s each on 16 vCPUs (AMD EPYC, Intel Xeon).", "melt and quench of the insulator on the channel with PET-MAD, 10 runs (277 atoms): 677 to 1,670 s each on 16 vCPUs (AMD EPYC, Intel Xeon).", "r²SCAN relaxation of the stack in our DFT code, 10 runs (367 atoms): 341 to 1,315 s each on 16 vCPUs (Intel Xeon)."]}